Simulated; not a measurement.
{"formula": "Cs2NiP2S6", "space_group": "P2_1/c", "property": "effective masses", "method": {"name": "r²SCAN+rVV10 without spin–orbit coupling or phonons, as the bare bands' conductivity masses, averaged over each edge's carriers at 300 K", "program": "The DFT code and BoltzTraP2 26.3.1", "known_error": "We have no test on magnets or on bands as narrow as its electrons' and holes', whose masses depend strongly on the functional, and whose real carriers often hop as small polarons."}, "notes": ["A carrier's mass is the harmonic mean over directions.", "The distance to the next band is the least at one k-point, among the states within 0.1 eV of the edge.", "The moments are held in their order, which a real crystal may have lost at 300 K. Another order, even of nearly the same energy, can halve or double a heavy mass.", "Values are capped at 50 mₑ. A heavier mass is only rough, and the interpolation's noise can make it far too light.", "The remaining notes are on the crystal's structure and ground state.", "Without a U, the gap in r²SCAN+rVV10 of a compound with moments on an open d shell can be several times too narrow.", "r²SCAN+rVV10 can choose the wrong magnetic order, or give one to a crystal that really has none."], "caution": "Some of these results are doubtful; see the notes after them.", "values": {"electron_mass_mₑ": 37, "electron_masses_by_direction_mₑ": {"at 4° from a": 16, "along b": "over 50", "at 4° from the normal to the ab plane": "over 50"}, "electron_density_of_states_mass_mₑ": 15, "effective_density_of_conduction_states_at_300_K_per_cm3": 1.5e+21, "distance_to_the_next_conduction_band_of_its_spin_eV": 0.0, "hole_mass_mₑ": 3.9, "hole_masses_by_direction_mₑ": {"along b": 2.3, "at 4° from c": 3.2, "at 4° from the normal to the bc plane": "over 50"}, "hole_density_of_states_mass_mₑ": 4.4, "effective_density_of_valence_states_at_300_K_per_cm3": 2.3e+20, "distance_to_the_next_valence_band_of_its_spin_eV": 0.03}, "structure": {"cell": {"a": 5.913, "b": 12.642, "c": 9.361, "beta": 125.67}, "sites": [["Cs", "4e", 0.2935, 0.1722, 0.5298], ["Ni", "2a", 0, 0, 0], ["P", "4e", 0.3306, 0.539, 0.3783], ["S", "4e", 0.0196, 0.0689, 0.7619], ["S", "4e", 0.2068, 0.658, 0.4628], ["S", "4e", 0.4827, 0.0757, 0.2386]], "relaxed_in": "r²SCAN+rVV10", "starting_structure": "a measured one from the Crystallography Open Database"}, "ground_state": {"method": "r²SCAN+rVV10", "program": "dft", "energy_above_hull_meV_per_atom": 0, "magnetic_order": "antiferromagnetic"}, "notes_on_the_results": {"notes": ["Electrons: 16.0 mₑ at 4° from a, 84 along b and 160 at 4° from the normal to the ab plane, with a harmonic mean of 37.1. Their density-of-states mass, with all bands and valleys, is 15.3 mₑ. At the edge's own wavevector, the next band of its spin lies 0.02 eV higher. Among the states within 0.1 eV of the edge, that vertical distance falls to zero.", "Holes: 2.28 mₑ along b, 3.24 at 4° from c and 56 at 4° from the normal to the bc plane, with a harmonic mean of 3.92. Their density-of-states mass, with all bands and valleys, is 4.43 mₑ. At the edge's own wavevector, the next band of its spin lies 0.22 eV lower. Among the states within 0.1 eV of the edge, that vertical distance falls to about 0.03 eV.", "The gap of these bands, 1.56 eV, is well under HSE06's, 3.04, but HSE06 can overstate the gaps of such compounds, so either may be the nearer.", "The magnetic cell is twice as large as the crystal's primitive cell. That folds the bands, so the next band can be the same one, brought from another wavevector."]}, "run_times": {"this_property": ["r²SCAN+rVV10 single point with band energies, 9 runs (44 atoms, 40 k-points, spin-polarised): from 40 s (bands at 2 k-points) to 6.0 min (bands at 154 k-points) on 16 vCPUs (AMD EPYC), summing to 35 min.", "BoltzTraP2, band interpolation and Boltzmann transport (44 atoms, 18 bands, 362 irreducible k-points): 13 s on 4 vCPUs (AMD EPYC).", "Together these used 9.3 vCPU-hours."]}}